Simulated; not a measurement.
{"formula": "CoRh3Ga2", "space_group": "P4/mmm", "property": "optical response and colour of a metal", "method": {"name": "r²SCAN", "program": "dft", "known_error": "In our tests on 21 metals, its reflectance near 633 nm missed the measured one by 4 percentage points in the median, but by 19 to 28 in copper, TiN and AuAl₂, and in an earlier test by 38 in VN."}, "notes": ["The spectrum is that of independent particles, without local fields or spin–orbit coupling. The free electrons' damping isn't calculated, but taken as 0.1 eV. The transitions between bands are smeared by 0.1 eV, and their lifetimes, which would smooth peaks and dips, are left out.", "A reflectance is a flat surface's at normal incidence, and the colour is that of its mirror reflection in daylight. They and ε are means over polarisations. The film is free-standing and has that mean ε, and the sunlight is AM1.5G. The sphere is far smaller than the wavelength, and a value for a range is a mean over photon energy. The dip is the lowest clear local minimum from 390 to 750 nm, and its place is only rough.", "These are the figures of the magnetic order that is given, and can change much with that order. The plasma energy and colour can be far off if the moments are false.", "The lowest plasmon is taken as the first energy at which ε₁ rises through zero with an ε₂ under 2, or under 5 if that zero is sharp. The strongest peak of energy loss can lie far higher. Over 8 eV ε₁ often grazes zero, so the plasmon can be many eV wide, and another zero could have counted. Its energy hasn't been tested against measurement.", "The remaining notes are on the crystal's structure and ground state.", "r²SCAN puts the magnetic metals Cr, Fe and Co too low in energy beside many of their compounds, so one that has been made can seem unstable, most of all where that element is among its competing phases.", "r²SCAN can give a metal moments that are too large, or that the real one lacks, and can choose the wrong order."], "values": {"unscreened_plasma_energy_of_free_electrons_eV": 4.4, "least_unscreened_plasma_energy_over_polarisations_eV": 3.97, "polarisation_of_plasmon_and_onset": "across c", "lowest_plasmon_eV": 19.54, "interband_onset_eV": null, "reflectance_percent": {"450 nm": 57, "550 nm": 54, "633 nm": 51, "650 nm": 50}, "permittivity_at_633_nm": {"ε1": 7.2, "ε2": 22}, "dip_in_reflectance": {"wavelength_nm": 690, "reflectance_percent": 50}, "interband_ε2": {"0.5 eV": 48, "0.75 eV": 24, "1 eV": 24, "1.25 eV": 24, "1.5 eV": 21, "2 eV": 22, "3 eV": 15, "5 eV": 5.7}, "colour_CIELAB": {"L*": 78, "a*": -1, "b*": -2, "C*": 3}, "sunlight_absorbed_by_an_opaque_piece_percent": 44, "daylight_through_a_10_nm_film_percent": 19, "width_of_hyperbolic_range_eV": 0.0, "absorption_of_a_small_sphere_in_water_um2_per_um3": {"400 to 700 nm": 12, "700 to 1350 nm": 5.7}, "mean_interband_ε2_from_800_to_2500_nm": 26}, "structure": {"cell": {"a": 2.964, "c": 9.073}, "sites": [["Co", "1a", 0, 0, 0], ["Rh", "1d", 0.5, 0.5, 0.5], ["Rh", "2h", 0.5, 0.5, 0.1703], ["Ga", "2g", 0, 0, 0.33]], "relaxed_in": "r²SCAN", "starting_structure": "a calculated one from the Alexandria database"}, "ground_state": {"method": "r²SCAN", "program": "dft", "energy_above_hull_meV_per_atom": 39, "magnetic_order": "ferromagnetic"}, "notes_on_the_results": {"notes": ["The free electrons' plasma energy is 4.40 eV (4.6 across c and 4.0 along c). The plasmon is given for light polarised across c, where the crystal conducts best. That polarisation's ε₁ first rises through zero at 1.00 eV, but with an ε₂ of 25 that is too damped to count as a plasmon. The lowest zero that is sharp, or has little loss, is the plasmon at 19.54 eV.", "For light polarised across c, the ε₂ of the transitions between bands is already over 1 at 0.3 eV, the lowest energy that is looked at, so no onset is given. A clear window, in which it stays under 1 just above the plasmon, is looked for only where the plasmon lies under 5 eV.", "The absorption of a small sphere of it in water has no strong, clear peak between 0.5 and 5 eV, but rises to 69 μm² per μm³ by 5 eV. The sphere's plasmon needs ε₁ near −3.5 and a small ε₂.", "From 7.73 eV to 8 eV, the highest that is looked at, ε₁ is negative for one polarisation and positive for another, and that is the widest of several such stretches. But to count as hyperbolic it has to be larger in size than ε₂ in both, and no such range is 0.05 eV wide. Within that stretch it comes nearest at 7.90 eV, where ε is 0.41 + 7.0i across c and −0.40 + 6.8i along c."]}, "run_times": {"this_property": ["r²SCAN single point with independent-particle optics (6 atoms, 1,152 k-points, 96 bands, k·p interpolation between the k-points, spin-polarised): 2.3 min on 4 vCPUs (AMD EPYC)."]}}